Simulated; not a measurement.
{"formula": "LiCo(SO4)(OH)", "space_group": "P2_1/c", "property": "band gap and magnetic moments under pressure", "method": {"name": "r²SCAN+U (U = 2.3 eV on Co), from cells of slightly less and more volume with the shape and atoms relaxed, at 0 K", "program": "dft", "known_error": "In our tests of r²SCAN on nine mostly stiff crystals without moments, the gap's dE/d ln V was on average 1.0 eV from the measured one and its dE/dP 7 meV per GPa, though a soft crystal's error per GPa can be many times that, and those tests say nothing of a magnet's slopes."}, "notes": ["The remaining notes are on the crystal's structure and ground state.", "In our tests on oxides, the gap in r²SCAN with a U missed measured ones by 0.5 eV on average, and was about as often too wide as too narrow.", "r²SCAN+U can choose the wrong magnetic order, or give one to a crystal that really has none."], "caution": "Some of these results are doubtful; see the notes after them.", "structure": {"cell": {"a": 9.639, "b": 5.414, "c": 7.329, "beta": 110.01}, "sites": [["Li", "4e", 0.0814, 0.0649, 0.3184], ["Co", "4e", 0.4448, 0.2355, 0.377], ["H", "4e", 0.3328, 0.4984, 0.0974], ["S", "4e", 0.2102, 0.5608, 0.5128], ["O", "4e", 0.0942, 0.0815, 0.866], ["O", "4e", 0.1617, 0.6828, 0.0168], ["O", "4e", 0.2404, 0.0551, 0.206], ["O", "4e", 0.349, 0.556, 0.4639], ["O", "4e", 0.4323, 0.0681, 0.6305]], "relaxed_in": "r²SCAN+U (U = 2.3 eV on Co)", "starting_structure": "a measured one from the Crystallography Open Database"}, "values": {"gap_slope_with_pressure_meV_per_GPa": -15.8, "gap_slope_with_log_volume_eV": 0.86, "least_direct_gap_slope_with_log_volume_eV": 0.81, "log_moment_slope_with_log_volume": 0.03, "hydrostatic_bulk_modulus_GPa": 54.6}, "ground_state": {"method": "r²SCAN+U", "program": "dft", "energy_above_hull_meV_per_atom": 0, "band_gap_eV": 3.58, "magnetic_order": "antiferromagnetic"}, "notes_on_the_results": {"notes": ["With 2% less and more volume (steps of 0.02 in ln V), and the shape and atoms relaxed, in the same magnetic order, the pressure changes by +1.14 and −1.04 GPa, which is a bulk modulus of 54.6 GPa. Each 1% of volume changes a by 0.61%, b by 0.22% and c by 0.33%, and the angles too.", "The r²SCAN+U gap changes by −18 meV when squeezed and by +17 meV when stretched, so dE/d ln V is 0.86 eV and dE/dP is −15.8 meV per GPa.", "The least direct gap changes by −16 meV when squeezed and by +16 meV when stretched, so its dE/d ln V is 0.81 eV and its dE/dP is −14.9 meV per GPa.", "The integral of the spin density's size, which is 0.33 μB per atom, changes by −0.07% when squeezed and by +0.06% when stretched, so d ln m/d ln V is 0.03.", "A slope of under 1 eV in the volume is within the method's error, so even its sign is unsure."]}, "run_times": {"this_property": ["r²SCAN+U relaxation in a fixed cell, 7 runs (36 atoms, 100 k-points, spin-polarised): from 1.8 min (3 steps) to 3.4 min (6 steps) on 16 vCPUs, summing to 19 min.", "r²SCAN+U single point with band energies, 3 runs (36 atoms, 100 k-points, spin-polarised): from 61 s (bands at 84 k-points) to 63 s (bands at 49 k-points) on 16 vCPUs (AMD EPYC), summing to 3.1 min.", "Together these used 5.8 vCPU-hours."]}}